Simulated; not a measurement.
{"formula": "Ca4SbAs2", "space_group": "I-42d", "property": "Bader charges", "method": {"name": "r²SCAN+rVV10, with Bader's analysis of the density", "program": "our DFT code", "known_error": "In our tests on over 100 crystals, our DFT code's and VASP's mean charges of an element differed by 0.01 e in the median, and by about 0.3 e at most, in perchlorates, where our DFT code's match a calculation with all the electrons."}, "notes": ["A Bader charge is not an oxidation state: in a salt it's usually smaller, and in an alloy it also counts how the atoms share the space.", "Our own script averages the atoms' charges, and gives any maximum of the density on a bond between two like atoms of a non-metal or metalloid to those atoms.", "Electrons between the atoms, as in an electride, count as an atom's unless the density has a maximum there.", "The values leave out spin–orbit coupling."], "structure": {"cell": {"a": 9.116, "c": 8.986}, "sites": [["Ca", "16e", 0.0734, 0.1732, 0.3113], ["Sb", "4a", 0, 0, 0], ["As", "8d", 0.3726, 0.25, 0.125]], "relaxed_in": "r²SCAN+rVV10", "starting_structure": "a calculated one from the Alexandria database"}, "values": {"mean_charges_e": {"Ca": 1.39, "Sb": -1.77, "As": -1.89}, "mean_basin_volumes_Å3": {"Ca": 14.8, "Sb": 46.3, "As": 40.7}}, "ground_state": {"method": "r²SCAN+rVV10", "program": "our DFT code", "energy_above_hull_meV_per_atom": 57, "magnetic_order": "none"}, "run_times": {"this_property": ["Our DFT code, r²SCAN+rVV10 single point with Bader charges (14 atoms, 256 k-points): 21 s on 16 vCPUs (AMD EPYC)."]}}